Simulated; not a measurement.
{"formula": "BaCuS3", "space_group": "P2_1", "property": "optical response and colour of a metal", "method": {"name": "r²SCAN+rVV10", "program": "dft", "known_error": "In our tests on 21 metals, its reflectance near 633 nm missed the measured one by 4 percentage points in the median, but by 19 to 28 in copper, TiN and AuAl₂, and in an earlier test by 38 in VN."}, "notes": ["The spectrum is that of independent particles, without local fields or spin–orbit coupling. The free electrons' damping isn't calculated, but taken as 0.1 eV. The transitions between bands are smeared by 0.1 eV, and their lifetimes, which would smooth peaks and dips, are left out.", "A reflectance is a flat surface's at normal incidence, and the colour is that of its mirror reflection in daylight. They and ε are means over polarisations. The film is free-standing and has that mean ε, and the sunlight is AM1.5G. The sphere is far smaller than the wavelength, and a value for a range is a mean over photon energy. The dip is the lowest clear local minimum from 390 to 750 nm, and its place is only rough.", "r²SCAN+rVV10 puts the filled d bands of Cu too high, so any transitions from them begin too low, in a true metal by some tenths of an eV.", "The lowest plasmon is taken as the first energy at which ε₁ rises through zero with an ε₂ under 2, or under 5 if that zero is sharp. The strongest peak of energy loss can lie far higher. Over 8 eV ε₁ often grazes zero, so the plasmon can be many eV wide, and another zero could have counted. Its energy hasn't been tested against measurement."], "values": {"unscreened_plasma_energy_of_free_electrons_eV": 1.56, "least_unscreened_plasma_energy_over_polarisations_eV": 1.07, "polarisation_of_plasmon_and_onset": "in the direction in which the crystal conducts best", "lowest_plasmon_eV": 13.31, "interband_onset_eV": null, "reflectance_percent": {"450 nm": 17, "550 nm": 17, "633 nm": 14, "650 nm": 13}, "permittivity_at_633_nm": {"ε1": 4.3, "ε2": 1.7}, "dip_in_reflectance": {"wavelength_nm": 650, "reflectance_percent": 13}, "interband_ε2": {"0.5 eV": 16, "0.75 eV": 8.9, "1 eV": 4.8, "1.25 eV": 4.2, "1.5 eV": 2.3, "2 eV": 1.7, "3 eV": 2.5, "5 eV": 4.9}, "colour_CIELAB": {"L*": 48, "a*": -3, "b*": -2, "C*": 4}, "sunlight_absorbed_by_an_opaque_piece_percent": 78, "daylight_through_a_10_nm_film_percent": 76, "width_of_hyperbolic_range_eV": 0.0, "absorption_of_a_small_sphere_in_water_um2_per_um3": {"400 to 700 nm": 6.8, "700 to 1350 nm": 10}, "mean_interband_ε2_from_800_to_2500_nm": 6.4}, "structure": {"cell": {"a": 4.926, "b": 6.29, "c": 7.888, "beta": 100.91}, "sites": [["Ba", "2a", 0.2556, 0, 0.2573], ["Cu", "2a", 0.4536, -0.0016, 0.845], ["S", "2a", 0.0984, 0.8928, 0.6399], ["S", "2a", 0.3008, 0.5041, 0.3764], ["S", "2a", 0.2991, 0.3035, 0.9419]], "relaxed_in": "r²SCAN+rVV10", "starting_structure": "a calculated one from the Alexandria database"}, "ground_state": {"method": "r²SCAN+rVV10", "program": "dft", "energy_above_hull_meV_per_atom": 64, "magnetic_order": "none"}, "notes_on_the_results": {"notes": ["The free electrons' plasma energy is 1.56 eV (2.0 along b, 1.5 at 13° from a and 1.1 at 24° from c). The plasmon is given for light polarised in the direction in which the crystal conducts best. That polarisation's ε₁ first rises through zero at 1.07 eV, but with an ε₂ of 2.2 that is too damped to count as a plasmon. With such a loss a zero counts only if its width is under a fifth of its energy, and this one's width is 0.48 eV. The lowest zero that is sharp, or has little loss, is the plasmon at 13.31 eV.", "Up to 8 eV, the mean ε₂ of the transitions between bands has a local peak of 2.6 at 2.5 eV. For light polarised in the direction in which the crystal conducts best, the ε₂ of the transitions between bands is already over 1 at 0.3 eV, the lowest energy that is looked at, so no onset is given. A clear window, in which it stays under 1 just above the plasmon, is looked for only where the plasmon lies under 5 eV.", "At 633 nm, by axis, ε is 2.4 + 1.1i perpendicular to the ab plane, 4.0 + 1.6i along b and 6.5 + 2.3i along a. Depending on the polarisation, the reflectance runs from 7 to 21%, a contrast of 14 points.", "Between 0.5 and 5 eV, a small sphere of it in water absorbs with its most prominent peak at 0.90 eV, where its cross-section for each volume is 16 μm² per μm³ and ε is −2.4 + 3.0i for the polarisation that absorbs most. By 5 eV that cross-section has risen further, to 26. The sphere's plasmon needs ε₁ near −3.5 and a small ε₂.", "From 0.3 eV, the lowest energy that is looked at, to 1.33 eV, ε₁ is negative for one polarisation and positive for another, and that is the widest of several such stretches. But to count as hyperbolic it has to be larger in size than ε₂ in both, and no such range is 0.05 eV wide. Within that stretch it comes nearest at 0.91 eV, where ε is −2.1 + 2.9i along b and 4.9 + 6.9i at 3° from a."]}, "run_times": {"this_property": ["r²SCAN+rVV10 single point with independent-particle optics (10 atoms, 270 k-points, 77 empty bands): 12 min on 16 vCPUs (AMD EPYC)."]}}